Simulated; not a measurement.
{"formula": "FeS2", "space_group": "Pa-3", "property": "the gap and the moments in a hybrid functional", "method": {"name": "a hybrid functional, starting from the crystal as relaxed in r²SCAN", "program": "dft", "settings": {"hybrid": "r2SCANh"}, "run_in": "r²SCANh", "as_run": ["The DFT code calculated the crystal as relaxed in r²SCAN, with no atom moved, in r²SCANh, which has 10% exact exchange at every range, with the rest of exchange and correlation from r²SCAN."], "in_general": "Bands and any moments are made self-consistent in the hybrid from the ground state's magnetic order, with atoms held and without spin–orbit coupling. The less a crystal screens, the more exact exchange it needs. In our tests against 125 nonmagnetic solids' measured gaps, HSE06 was mostly nearer where PBE0 gave under 5 eV, which averaged 0.5 too wide. PBE0 was nearer above. Beyond 6.5 eV both fell short. The DFT code gives the levels and the moments, and our own scripts find the band edges among them.", "caveats": ["If this gap lies between the filled and the empty d levels of Fe, a hybrid may overstate it, since in pyrite HSE06 sets such levels over 1 eV farther apart than GW does (Zhang and Jiang, 2021, Front. Chem. 9, 747972)."]}, "notes": ["The DFT code calculated the crystal as relaxed in r²SCAN, with no atom moved, in r²SCANh, which has 10% exact exchange at every range, with the rest of exchange and correlation from r²SCAN."], "values": {"band_gap_by_r²SCANh_in_eV": 1.84}, "structure": {"cell": {"a": 5.403}, "sites": [["Fe", "4a", 0, 0, 0], ["S", "8c", 0.385, 0.385, 0.385]], "relaxed_in": "r²SCAN", "starting_structure": "a measured one from the Crystallography Open Database"}, "notes_on_the_results": {"notes": ["Band gap (r²SCANh): 1.84 eV, direct, at Γ. The valence bands are as high at a point near k = (0.45, 0, 0), to within 0.01 eV. If this gap lies between the filled and the empty d levels of Fe, a hybrid may overstate it, since in pyrite HSE06 sets such levels over 1 eV farther apart than GW does (Zhang and Jiang, 2021, Front. Chem. 9, 747972). r²SCAN's own gap is 0.91 eV, and its least direct gap is 0.99 eV. Here k is in the reciprocal axes of the conventional cell."]}, "run_times": {"this_calculation": ["r²SCANh single point (12 atoms, 5×5×5 k-mesh): 16 s on 16 vCPUs (Intel Xeon).", "r²SCANh single point with band energies (12 atoms, 5×5×5 k-mesh, bands at 4 k-points): 49 s on 16 vCPUs (AMD EPYC).", "Together these used 17 vCPU-minutes."]}}